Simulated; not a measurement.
{"material": "amorphous SiO₂/largely crystalline HfO₂ with an oxide layer of 75% Ba and 25% Sr", "family": "dipole layers between amorphous silica and largely crystalline hafnia", "design": {"dopant": "Sr", "codopant": "Ba", "share": 75}, "added_cations_1e14_per_cm2": {"Ba": 5.44, "Sr": 1.81}, "method": "Learned potentials made this structure. NEP89 quenched the two films, and PET-MAD relaxed them, and then, with every mass set to 25 u, melted the middle of the stack at 5000 K, held it at 3200 K for 4.5 ps, cooled it to 1400 K in 9 ps and then to 100 K, and relaxed it. r²SCAN at 500 eV (PAW, Γ point, dipole correction) then relaxed it for up to 12 steps, towards 0.12 eV/Å. Atoms tagged 0 stayed where the potentials put them, and those tagged 2 moved as one body. The undoped stacks' and crystalline oxides' values were calculated beforehand in the DFT code, with the same PAW files. A threshold shift is the vacuum step of a blank, which is the same stack with a layer of HfO₂, less this stack's.", "check_against_measurements": "This method missed its check: for six elements, differences between mean shifts were 0.32 V off, where 0.25 was allowed and predicting no change gives 0.44. That supports a large change's direction, and not its size. The other quantities are unchecked. No measured shift was compared for Ba. Measured with Sr alone, in other stacks: the most negative of five caps of unknown dose (Kirsch et al., Applied Physics Letters, 2008), whose shifts were 0.25 to 0.6 V in size (Sivasubramani et al., VLSI Symposium 2007).", "limits": "There is no silicon channel, gate metal or fixed charge, and the layer was put at the interface by hand. The potentials have no explicit long-range electrostatics. PET-MAD's energies favour large dipoles more than r²SCAN's do, so it probably exaggerates differences between layers. The slab's free faces can set its gap. The melt's height is fixed by an assumed volume for each oxide, which the added thickness mostly repeats.", "note": "This is one small glass. Its step scatters from glass to glass by 0.6 to 1.2 V, depending on the layer, so only the mean of many is a prediction. A state's shares are as the DFT code divides it among the atoms, and another division would give other shares.", "zero_of_the_shifts": "The blank only adds HfO₂ to HfO₂, which should shift nothing, yet its vacuum step lies 0.26 ± 0.05 V from that of the stack with no layer, for an unknown cause. So the zero of these shifts is unsure by about that much, and those from the blank were mostly more negative than the measured ones.", "threshold_shift_of_all_cells_V": {"mean": -1.369, "standard_error": 0.078, "cells": 128, "mean_from_the_stack_with_no_layer": -1.104}, "r2SCAN": {"vacuum_step_hafnia_less_silica_eV": 0.87, "slab_gap_eV": 3.2, "highest_filled_state_shares": {"O": 0.94, "Si": 0.0, "Hf": 0.03, "Ba": 0.03, "Sr": 0.0}, "lowest_empty_state_shares": {"O": 0.7, "Si": 0.26, "Hf": 0.0, "Ba": 0.03, "Sr": 0.01}, "threshold_shift_V": -2.258, "largest_force_left_eV_per_angstrom": 0.116, "dopants": {"Ba": {"effective_coordination_number": 5.5, "oxygen_bond_angstrom": 2.667, "share_of_its_oxygens_on_Si": 0.3, "share_of_its_oxygens_on_Hf": 0.73}, "Sr": {"effective_coordination_number": 5.26, "oxygen_bond_angstrom": 2.544, "share_of_its_oxygens_on_Si": 0.4, "share_of_its_oxygens_on_Hf": 0.6}}, "Si_O_Si_bridges": 46, "oxygens_on_one_Si": 4, "O_O_bonds": 0}, "structure_from_the_learned_potentials": {"cell_angstrom": [10.5, 10.5, 30.0], "elements": "O O O Si O O Si Si O O O O O O Si O O Si Si O O O Si O O Si Si Si Si O O O Si Si O O O O O O O O O Si O Si O O O O O O Si Si Si O Si O Si O Si O O Si O Si Si O O O O O O O Hf O O O Hf O O O Hf O O O O Hf Hf Hf O Hf Hf Hf O Hf Hf O Hf O Hf Hf O O O Hf Hf O O O O O Hf O O O Hf O O O Hf Hf O Hf O Hf Hf O O O O O O O O O Hf O O O O O O O O Ba Sr O Ba Sr Ba O Ba O O O O Ba O Ba", "tags": "0010101110110011100001100000111101010111100011001100110001111111000011002121222112111212221121211121112122122111121222122221211111122211222212121111111111111111", "positions_angstrom": [[1.993, 1.491, 9.059], [4.124, 2.274, 7.662], [1.551, 7.043, 12.776], [9.264, 4.665, 6.138], [8.546, 8.724, 10.096], [5.684, 2.677, 5.631], [4.914, 10.257, 9.667], [1.138, 2.92, 12.532], [8.335, 0.746, 10.544], [8.797, 4.752, 7.693], [6.657, 7.1, 11.418], [0.567, 5.64, 9.663], [2.145, 7.383, 8.122], [10.11, 0.345, 8.815], [5.139, 4.092, 10.359], [7.303, 9.5, 12.225], [3.736, 3.476, 9.817], [0.971, 0.713, 8.052], [4.201, 2.12, 6.056], [4.209, 0.537, 5.694], [8.827, 8.846, 6.148], [4.536, 0.775, 12.618], [8.738, 10.218, 9.376], [0.707, 1.694, 6.769], [6.186, 9.282, 6.127], [2.077, 8.446, 6.89], [9.853, 7.606, 6.458], [4.667, 9.713, 6.515], [3.069, 0.379, 11.93], [3.832, 7.736, 11.56], [6.407, 4.273, 9.342], [4.736, 5.485, 11.007], [0.854, 7.152, 9.087], [8.257, 0.399, 12.151], [7.365, 2.613, 7.762], [1.893, 4.375, 12.931], [4.688, 10.034, 8.104], [3.478, 10.337, 10.442], [10.085, 5.356, 12.067], [1.282, 8.064, 10.399], [2.262, 9.551, 12.487], [10.065, 7.369, 8.084], [2.804, 2.816, 5.484], [7.881, 3.848, 8.679], [5.671, 1.085, 10.263], [5.723, 1.604, 11.818], [1.689, 9.894, 7.494], [1.978, 3.761, 7.76], [9.597, 0.21, 12.887], [5.345, 6.575, 13.506], [3.549, 8.567, 6.214], [7.71, 10.076, 8.151], [2.253, 8.06, 11.726], [10.282, 4.568, 10.608], [2.926, 2.761, 8.629], [8.186, 3.61, 5.465], [1.425, 3.113, 6.375], [5.855, 9.019, 10.062], [7.136, 8.548, 10.908], [7.114, 1.489, 12.663], [5.072, 6.736, 11.956], [5.556, 3.21, 11.682], [0.078, 2.676, 13.666], [0.834, 5.609, 13.21], [9.304, 6.249, 5.721], [7.235, 2.443, 6.139], [7.643, 9.903, 6.54], [7.726, 0.898, 5.849], [8.849, 3.982, 10.025], [0.62, 3.244, 10.985], [0.268, 4.088, 5.805], [0.856, 7.983, 5.906], [8.243, 4.827, 24.483], [7.129, 8.969, 19.231], [1.698, 3.074, 24.107], [8.57, 10.213, 15.531], [8.24, 1.328, 24.478], [0.227, 10.076, 22.721], [9.613, 8.325, 23.008], [7.462, 7.594, 16.638], [6.254, 10.327, 17.051], [0.225, 3.077, 22.719], [1.249, 7.955, 17.945], [8.252, 4.581, 15.766], [1.907, 1.554, 20.09], [2.95, 10.082, 22.523], [4.185, 10.408, 18.674], [1.699, 10.076, 24.109], [1.699, 6.574, 24.102], [6.95, 6.575, 24.11], [6.927, 4.027, 19.491], [3.337, 3.034, 20.227], [4.365, 8.327, 23.005], [3.066, 10.211, 20.289], [2.993, 8.327, 24.475], [8.344, 10.014, 20.394], [10.464, 5.096, 19.124], [9.984, 8.236, 16.976], [6.946, 3.075, 24.107], [9.283, 8.408, 20.951], [8.314, 2.966, 20.387], [7.032, 4.416, 17.468], [0.55, 1.326, 24.535], [8.682, 7.12, 14.347], [2.994, 4.825, 24.473], [9.613, 1.326, 23.007], [0.313, 1.224, 18.911], [5.802, 8.329, 24.535], [5.475, 3.074, 22.717], [0.839, 1.531, 17.055], [7.074, 1.292, 19.966], [9.547, 1.267, 20.871], [5.81, 1.282, 18.419], [2.952, 6.577, 22.519], [1.907, 4.399, 19.524], [5.478, 6.577, 22.72], [4.36, 1.325, 23.007], [0.552, 4.828, 24.533], [9.272, 10.462, 18.596], [8.201, 10.076, 22.524], [6.948, 10.076, 24.107], [9.611, 4.826, 23.008], [8.244, 8.326, 24.481], [9.272, 6.361, 16.16], [0.552, 8.323, 24.533], [2.757, 6.398, 20.369], [8.146, 9.385, 17.24], [5.417, 5.395, 17.132], [1.46, 9.7, 19.091], [3.027, 6.839, 18.458], [9.366, 4.758, 20.859], [8.2, 6.576, 22.525], [0.228, 6.575, 22.713], [5.801, 4.825, 24.532], [4.293, 1.318, 20.919], [4.118, 4.887, 20.858], [4.364, 4.825, 23.003], [5.799, 1.325, 24.533], [2.946, 3.071, 22.52], [2.992, 1.327, 24.483], [4.207, 2.67, 18.45], [8.197, 3.079, 22.523], [3.781, 8.261, 20.75], [5.48, 10.077, 22.714], [0.849, 6.807, 19.879], [7.671, 5.008, 13.298], [9.292, 2.066, 15.598], [2.298, 8.685, 16.453], [3.005, 4.768, 16.852], [6.811, 8.488, 14.451], [0.127, 9.013, 14.421], [0.364, 5.754, 14.714], [3.003, 0.517, 16.442], [8.675, 5.635, 18.156], [6.824, 2.473, 17.139], [2.197, 1.681, 12.252], [9.763, 3.04, 18.886], [7.267, 6.583, 20.284], [0.614, 5.925, 17.342], [5.074, 8.039, 17.738]]}, "structure_after_r2SCAN": {"cell_angstrom": [10.5, 10.5, 30.0], "elements": "O O O Si O O Si Si O O O O O O Si O O Si Si O O O Si O O Si Si Si Si O O O Si Si O O O O O O O O O Si O Si O O O O O O Si Si Si O Si O Si O Si O O Si O Si Si O O O O O O O Hf O O O Hf O O O Hf O O O O Hf Hf Hf O Hf Hf Hf O Hf Hf O Hf O Hf Hf O O O Hf Hf O O O O O Hf O O O Hf O O O Hf Hf O Hf O Hf Hf O O O O O O O O O Hf O O O O O O O O Ba Sr O Ba Sr Ba O Ba O O O O Ba O Ba", "tags": "0010101110110011100001100000111101010111100011001100110001111111000011002121222112111212221121211121112122122111121222122221211111122211222212121111111111111111", "positions_angstrom": [[1.993, 1.491, 9.059], [4.124, 2.274, 7.662], [1.652, 6.859, 12.731], [9.264, 4.665, 6.138], [8.535, 8.674, 10.056], [5.684, 2.677, 5.631], [4.883, 10.215, 9.678], [0.961, 2.814, 12.396], [8.371, 0.672, 10.609], [8.797, 4.752, 7.693], [6.629, 7.009, 11.321], [0.59, 5.608, 9.55], [2.145, 7.383, 8.122], [10.11, 0.345, 8.815], [5.137, 4.042, 10.335], [7.273, 9.383, 12.196], [3.742, 3.386, 9.842], [0.971, 0.713, 8.052], [4.201, 2.12, 6.056], [4.209, 0.537, 5.694], [8.827, 8.846, 6.148], [4.406, 0.81, 12.585], [8.74, 10.191, 9.389], [0.707, 1.694, 6.769], [6.186, 9.282, 6.127], [2.077, 8.446, 6.89], [9.853, 7.606, 6.458], [4.667, 9.713, 6.515], [2.969, 0.304, 11.913], [3.849, 7.701, 11.476], [6.41, 4.255, 9.33], [4.659, 5.453, 10.852], [0.854, 7.152, 9.087], [8.2, 0.286, 12.207], [7.365, 2.613, 7.762], [1.812, 4.16, 12.927], [4.688, 10.034, 8.104], [3.435, 10.283, 10.427], [10.145, 5.338, 11.948], [1.254, 8.019, 10.423], [2.26, 9.436, 12.503], [10.065, 7.369, 8.084], [2.804, 2.816, 5.484], [7.881, 3.848, 8.679], [5.646, 1.035, 10.273], [5.654, 1.563, 11.824], [1.689, 9.894, 7.494], [1.978, 3.761, 7.76], [9.481, 0.107, 13.048], [5.262, 6.38, 13.385], [3.549, 8.567, 6.214], [7.71, 10.076, 8.151], [2.273, 7.961, 11.73], [10.321, 4.552, 10.514], [2.926, 2.761, 8.629], [8.186, 3.61, 5.465], [1.425, 3.113, 6.375], [5.846, 8.98, 10.02], [7.115, 8.466, 10.858], [7.027, 1.368, 12.681], [5.048, 6.638, 11.857], [5.58, 3.18, 11.66], [-0.315, 2.706, 13.314], [0.838, 5.468, 13.157], [9.304, 6.249, 5.721], [7.235, 2.443, 6.139], [7.643, 9.903, 6.54], [7.726, 0.898, 5.849], [8.856, 3.969, 10.0], [0.677, 3.224, 10.807], [0.268, 4.088, 5.805], [0.856, 7.983, 5.906], [7.861, 4.332, 24.331], [6.79, 8.516, 19.046], [1.316, 2.579, 23.955], [8.312, 9.754, 15.43], [7.858, 0.832, 24.327], [-0.155, 9.58, 22.57], [9.231, 7.829, 22.856], [7.218, 7.122, 16.496], [5.958, 9.833, 16.84], [-0.157, 2.581, 22.568], [0.99, 7.452, 17.812], [8.058, 4.139, 15.602], [1.584, 1.044, 19.903], [2.568, 9.587, 22.372], [3.927, 9.877, 18.553], [1.317, 9.58, 23.957], [1.317, 6.078, 23.951], [6.568, 6.08, 23.959], [6.613, 3.545, 19.3], [3.003, 2.53, 20.081], [3.983, 7.832, 22.854], [2.759, 9.712, 20.142], [2.611, 7.832, 24.323], [7.995, 9.526, 20.258], [10.146, 4.614, 19.003], [9.718, 7.788, 16.872], [6.564, 2.579, 23.956], [8.906, 7.904, 20.787], [7.976, 2.489, 20.24], [6.772, 3.927, 17.29], [0.168, 0.831, 24.383], [8.497, 6.748, 14.234], [2.612, 4.329, 24.322], [9.231, 0.83, 22.856], [-0.037, 0.768, 18.769], [5.42, 7.834, 24.384], [5.093, 2.579, 22.566], [0.459, 1.07, 16.885], [6.751, 0.817, 19.77], [9.2, 0.785, 20.71], [5.511, 0.778, 18.228], [2.57, 6.082, 22.368], [1.577, 3.88, 19.349], [5.096, 6.082, 22.569], [3.978, 0.829, 22.856], [0.17, 4.333, 24.381], [8.988, 9.941, 18.488], [7.819, 9.58, 22.372], [6.566, 9.58, 23.956], [9.229, 4.33, 22.856], [7.862, 7.83, 24.329], [9.009, 5.943, 16.076], [0.17, 7.827, 24.382], [2.449, 5.912, 20.238], [7.857, 8.912, 17.143], [5.152, 4.89, 16.976], [1.199, 9.224, 18.872], [2.745, 6.335, 18.311], [9.016, 4.273, 20.706], [7.818, 6.08, 22.373], [-0.154, 6.079, 22.562], [5.419, 4.33, 24.38], [3.941, 0.824, 20.771], [3.78, 4.382, 20.698], [3.982, 4.33, 22.852], [5.417, 0.829, 24.382], [2.564, 2.576, 22.369], [2.61, 0.832, 24.332], [3.875, 2.138, 18.285], [7.815, 2.584, 22.372], [3.442, 7.762, 20.611], [5.098, 9.581, 22.563], [0.552, 6.326, 19.736], [7.743, 4.652, 13.124], [8.993, 1.616, 15.347], [2.02, 8.175, 16.294], [2.712, 4.236, 16.776], [6.655, 8.187, 14.354], [-0.072, 8.6, 14.411], [0.286, 5.645, 14.616], [2.657, 0.042, 16.461], [8.369, 5.176, 18.02], [6.539, 1.987, 16.943], [1.964, 1.512, 12.214], [9.425, 2.568, 18.735], [6.9, 6.103, 20.126], [0.306, 5.425, 17.215], [4.753, 7.539, 17.471]]}, "run_times": ["melt and quench of 2 cells with the learned potential PET-MAD, 64 runs (160 atoms): 3,698 to 8,943 s each on 4 vCPUs (AMD EPYC, Intel Xeon).", "r²SCAN relaxation, 128 runs (160 atoms): 133 to 767 s each on 16 vCPUs (AMD EPYC, Intel Xeon).", "HSE06 single point, 4 runs (160 atoms): 456 to 1,087 s each on 16 vCPUs (AMD EPYC, Intel Xeon)."]}